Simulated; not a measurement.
{"formula": "C6H5O3PSn", "space_group": "Cc", "property": "electronic permittivity and Born charges", "method": {"name": "HSE06 perturbation theory, with the ions held, on the structure from r²SCAN+rVV10", "program": "dft", "known_error": "In our tests of HSE06 on 19 crystals without moments, the electronic permittivity was typically 2% from the measured one, and at worst 35% too low, but no tested crystal was molecular or hydrogen-bonded."}, "notes": ["The indices and the reflectance, at normal incidence, hold well below the gap and above the vibrations, and the polarisability is by Clausius and Mossotti's relation. A single permittivity is a mean over directions, and the single index and the reflectance follow from the mean electronic permittivity. The principal indices are listed lowest first, and the birefringence is their spread.", "Tensors have x along a and y in the plane of a and b, and a Born tensor is that of the atom at its site's listed position, with a row for each direction of the field. An element's sites are numbered in the structure's order.", "The structure's stability wasn't tested in HSE06.", "The values leave out spin–orbit coupling.", "The remaining notes are on the crystal's structure and ground state.", "The gap in r²SCAN+rVV10 is typically 20 to 30% too narrow, by our tests."], "caution": "The crystal's structure or ground state is in some doubt; see the notes after the results.", "values": {"electronic_permittivity": 3.06, "refractive_index": 1.75, "principal_refractive_indices": [1.67, 1.78, 1.795], "birefringence": 0.124, "reflectance_below_the_gap": 0.074, "electronic_polarisability_Å3_per_formula_unit": 17.8, "electronic_permittivity_tensor": [[3.03, 0, -0.21], [0, 3.17, 0], [-0.21, 0, 2.98]], "born_charges_e": [{"site": "Sn", "mean": 2.79, "tensor": [[2.95, 0.03, -0.06], [-0.1, 2.4, 0.11], [-0.15, 0.07, 3.02]]}, {"site": "H1", "mean": 0.08, "tensor": [[0.18, 0.01, 0.06], [-0.01, 0.01, -0.07], [0.04, -0.06, 0.05]]}, {"site": "H2", "mean": 0.15, "tensor": [[0.17, -0.05, 0], [-0.03, 0.09, -0.02], [0.02, 0.02, 0.19]]}, {"site": "H3", "mean": 0.09, "tensor": [[0.03, 0.01, 0.15], [0, 0.19, -0.01], [0.12, -0.05, 0.03]]}, {"site": "H4", "mean": 0.11, "tensor": [[0.04, 0.01, 0.12], [0.03, 0.2, -0.05], [0.1, 0.02, 0.08]]}, {"site": "H5", "mean": 0.08, "tensor": [[0.05, 0.12, 0.01], [0.13, -0.01, 0.05], [0.02, -0.01, 0.19]]}, {"site": "C1", "mean": -0.02, "tensor": [[-0.13, 0.06, -0.09], [0.1, 0.05, 0.15], [-0.07, 0.11, 0.02]]}, {"site": "C2", "mean": -0.16, "tensor": [[-0.11, 0.26, 0.06], [-0.01, -0.19, 0.13], [-0.06, -0.04, -0.18]]}, {"site": "C3", "mean": -0.14, "tensor": [[-0.04, -0.06, -0.21], [0.02, -0.26, -0.04], [-0.11, 0, -0.11]]}, {"site": "C4", "mean": -0.1, "tensor": [[-0.04, 0.08, -0.14], [-0.16, -0.19, 0.08], [-0.01, -0.08, -0.05]]}, {"site": "C5", "mean": -0.09, "tensor": [[-0.06, -0.18, 0.07], [-0.09, -0.01, -0.02], [0.02, 0.06, -0.21]]}, {"site": "C6", "mean": -0.52, "tensor": [[-0.47, -0.01, 0.01], [-0.06, -0.45, 0.2], [-0.14, 0.09, -0.63]]}, {"site": "P", "mean": 3.66, "tensor": [[3.87, -0.35, 0.13], [0.45, 3.27, -0.1], [0.47, -0.25, 3.85]]}, {"site": "O1", "mean": -2.02, "tensor": [[-1.59, -0.96, -0.36], [-1.13, -2.82, -0.49], [-0.45, -0.51, -1.65]]}, {"site": "O2", "mean": -1.96, "tensor": [[-2.36, -0.39, -1.06], [-0.24, -1.27, 0], [-1.02, -0.04, -2.25]]}, {"site": "O3", "mean": -1.95, "tensor": [[-2.48, 0.08, 1.31], [-0.27, -1.02, 0.22], [1.23, -0.12, -2.36]]}]}, "structure": {"cell": {"a": 4.873, "b": 23.131, "c": 6.821, "beta": 107.19}, "sites": [["Sn", "4a", 0, 0.0594, 0], ["H", "4a", -0.1525, 0.2487, 0.6152], ["H", "4a", 0.1969, 0.4138, 0.8509], ["H", "4a", 0.163, 0.3329, 0.6089], ["H", "4a", 0.1314, 0.1757, 0.6238], ["H", "4a", 0.0923, 0.2568, 0.3762], ["C", "4a", -0.1275, 0.2833, 0.7262], ["C", "4a", 0.065, 0.3763, 0.8572], ["C", "4a", 0.0456, 0.3307, 0.721], ["C", "4a", 0.2475, 0.1745, 0.5107], ["C", "4a", 0.2268, 0.2196, 0.3731], ["C", "4a", 0.4119, 0.1257, 0.5011], ["P", "4a", 0.3857, 0.0628, 0.6486], ["O", "4a", 0.1711, 0.0235, 0.497], ["O", "4a", 0.1808, 0.4669, 0.2241], ["O", "4a", 0.2795, 0.084, 0.8256]], "relaxed_in": "r²SCAN+rVV10", "starting_structure": "a measured one from the Crystallography Open Database"}, "ground_state": {"method": "r²SCAN+rVV10", "program": "dft", "energy_above_hull_meV_per_atom": 118, "magnetic_order": "none"}, "notes_on_the_results": {"notes": ["Light that passes straight through the layers has indices of 1.670 and 1.795, which differ by 0.124.", "The remaining notes are on the crystal's structure and ground state.", "The crystal's relaxation moved far from the starting structure.", "Its volume ends 7% smaller and its cell's b ends 6% shorter than in the measured structure from which it began. The calculation leaves out thermal and zero-point expansion."]}, "run_times": {"this_property": ["HSE06 single point (32 atoms, 6 k-points): 38 s on 16 vCPUs (Intel Xeon).", "HSE06 DFPT permittivity and Born charges with their ground state (32 atoms, 6 k-points, further k-points of its own for the field's response): 1.9 min on 16 vCPUs (Intel Xeon).", "Together these used 41 vCPU-minutes."]}}